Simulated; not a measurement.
{"formula": "CrAu5", "space_group": "Cmmm", "property": "relaxed structure and formation energy", "method": {"name": "r²SCAN", "program": "dft", "known_error": "On magnetic metals in our tests, it missed measured formation enthalpies by 0.08 eV per atom and volumes by 2% on average. Its competing phases and elements may have used one too. Put on one zero, their energies agreed within 0.13 meV per atom in nine of ten, but about one magnetic run in fifty ended in another state."}, "notes": ["A learned potential took the relaxation's first steps, and DFT finished it. No distortion of lower symmetry was looked for, except any that an order of spins or orbitals brings, so the crystal may be unstable against one.", "The values with spin–orbit coupling rest on a further run, with no atom moved and the spins started along c. All the others leave it out.", "The hull is built from a list of measured and predicted phases of these elements, in the same method. Most of those were relaxed by a learned potential and then loosely by DFT, which in a few left the potential's cell as it was.", "In our tests the cohesive energies of 22 transition metals missed by 0.4 eV per atom on average, and a compound carries its elements' errors in proportion.", "The states at the Fermi level are averaged over about 0.1 eV.", "A label such as Au1 counts that element's sites, in the structure's order.", "The formation energy is relative to antiferromagnetic bcc Cr and fcc Au.", "Our list of phases has no other structure of this formula, so none was compared.", "r²SCAN puts the magnetic metals Cr, Fe and Co too low in energy beside many of their compounds, so one that has been made can seem unstable, most of all where that element is among its competing phases. In our tests, the formation energies of CoSb, Co₂P, Zr₂Co, HfCo₂, FeGe, FeSi and Cr₃Si lay about 0.1 to 0.2 eV per atom above measured ones, but those of Pt's alloys with Cr or Fe (CrPt₃, FePt, FePt₃ and Fe₃Pt) lay about as far below.", "r²SCAN can give a metal moments that are too large, or that the real one lacks, and can choose the wrong order."], "structure": {"cell": {"a": 4.147, "b": 12.376, "c": 4.02}, "sites": [["Cr", "2a", 0, 0, 0], ["Au", "2c", 0.5, 0, 0.5], ["Au", "4i", 0, 0.3366, 0], ["Au", "4j", 0, 0.1636, 0.5]], "relaxed_in": "r²SCAN", "before_relaxation": {"source": "a calculated one from the Alexandria database", "space_group": "Cmmm", "cell": {"a": 4.147, "b": 12.503, "c": 4.082}, "sites": [["Cr", "2a", 0, 0, 0], ["Au", "2c", 0.5, 0, 0.5], ["Au", "4i", 0, 0.3367, 0], ["Au", "4j", 0, 0.1633, 0.5]]}}, "values": {"formation_energy_eV_per_atom": -0.057, "energy_above_hull_meV_per_atom": 10, "cohesive_energy_eV_per_atom": 3.49, "band_gap_eV": 0.0, "states_at_fermi_level_per_eV_per_atom": 0.25, "unenhanced_sommerfeld_coefficient_mJ_per_K2_per_mol_of_atoms": 0.58, "density_g_per_cm3": 16.69, "volume_Å3_per_atom": 17.19, "magnetic_order": "antiferromagnetic", "kind_of_order_is_decided_in_this_method": true, "net_moment_μB_per_formula_unit": 0.0, "formation_energy_with_spin_orbit_eV_per_atom": -0.064, "band_gap_with_spin_orbit_eV": 0.0, "states_at_fermi_level_with_spin_orbit_per_eV_per_atom": 0.26, "dimensions_of_bonding": 3, "is_polar": false, "nearest_neighbours_Å": {"Au–Au": 2.85, "Cr–Au": 2.85}, "neighbours": {"Cr": "12 Au (4 at 2.85, 4 at 2.89 and 4 at 2.90 Å) [cuboctahedron]", "Au1": "8 Au (4 at 2.85 and 4 at 2.90 Å) and 4 Cr at 2.89 Å [cuboctahedron]", "Au2": "10 Au at 2.85 to 2.98 Å and 2 Cr at 2.90 Å [cuboctahedron]", "Au3": "2 Cr at 2.85 Å and 10 Au at 2.89 to 2.98 Å [cuboctahedron]"}, "lowest_mixture_of_other_formulas": [{"formula": "CrAu4", "space_group": "I4/m", "share_of_atoms": 0.833, "formation_energy_eV_per_atom": -0.08, "structure_is_from": "the Materials Project"}, {"formula": "Au", "share_of_atoms": 0.167}], "energy_above_that_mixture_meV_per_atom": 10}, "notes_on_the_results": {"notes": ["The relaxed crystal is itself among the listed phases, one from Alexandria.", "Its electrons could fill whole bands, but these overlap the next by at least 1.60 eV."]}, "run_times": {"relaxation_and_ground_state": ["The learned potential PET-OMat, first guess at the structure, which DFT may not use (6 atoms): 9 s on 4 vCPUs (AMD EPYC).", "r²SCAN single point, 7 runs (spin-polarised): from 10 s (6 atoms, 120 k-points) to 24 s (6 atoms, 864 k-points) on 4 vCPUs (AMD EPYC), summing to 1.9 min.", "r²SCAN single point, 5 runs (12 atoms, spin-polarised): from 9 s (240 k-points, light settings) to 15 s (432 k-points) on 16 vCPUs (AMD EPYC), summing to 58 s.", "r²SCAN relaxation, 4 runs (spin-polarised): from 12 s (6 atoms, 405 k-points, 5 steps) to 22 s (12 atoms, 432 k-points, 4 steps) on 16 vCPUs (AMD EPYC), summing to 66 s.", "r²SCAN single point with band energies (12 atoms, 432 k-points, bands at 226 k-points, spin-polarised): 31 s on 16 vCPUs (AMD EPYC).", "r²SCAN single point with density of states (12 atoms, 96 k-points, 768-point k-mesh for the density of states, spin-polarised): 21 s on 16 vCPUs (AMD EPYC).", "r²SCAN+SOC single point with density of states (12 atoms, 96 k-points, 768-point k-mesh for the density of states): 4.0 min on 16 vCPUs (AMD EPYC).", "Together these used 2.0 vCPU-hours."]}}